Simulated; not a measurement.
{"material": "Fm-3m Al(100) on R-3m PtTe(0001)", "family": "joints between two conductors", "design": {"substrate": "PtTe", "film": "Al", "fit": 1}, "method": "One abrupt interface between two stoichiometric slabs in vacuum, at 0 K, with the film strained to the substrate. Indices are on the axes of each space group's standard setting. Each crystal was relaxed beforehand in r²SCAN+rVV10 in VASP. The learned potential PET-MAD ranked its faces and endings, and with D3 chose the arrangement, and but for magnetic metals and some other magnets set the film's thinning and inner displacements and each slab's far face, which DFT holds as they are. r²SCAN+rVV10 in our DFT code (PAW, 480 eV, dipole correction) relaxed up to 6 Å on each side of the interface, and the same atoms of each slab alone, for up to three pairs of endings. The values are those of the pair with the highest work of separation less the cost of its two cuts, which is the potential's less what the bare slabs gain in DFT.", "check_against_measurements": {"summary": "The works were compared with published values for 30 pairs. The 6 pairs of solid elements, whose values rest on estimated surface energies, were 0.27 J/m² off (root mean square), but the 24 of a metal on a carbide, nitride or boride, mostly measured as liquid drops and then raised by 28% (the median by which the solid metals' calculated surface energies exceed their liquids' measured surface tensions), were 1.3 J/m² too high on average, and their differences hardly beat predicting none (1.15 against 1.26 J/m²). The work functions of 41 faces, nearly all of elements, were 0.31 eV off, and 0.11 eV too low on average. Works between other compounds, and the distance, are unchecked. About a fifth of the library was added after this comparison: most of its magnets, ordered alloys and semimetals, every crystal of over 24 atoms, and those with Pr, Nd or a noble gas.", "properties": {"work of separation": {"bar": "missed, with an error in a change of 1.18 J/m², against a bar of 0.45 and 1.44 for predicting no change", "least_change_taken_as_resolved": "1.45 J/m²"}, "contact potential": {"bar": "missed, with an error in a change of 0.41 eV, against a bar of 0.30 and 0.82 for predicting no change", "least_change_taken_as_resolved": "0.45 eV"}}}, "warnings": ["Nothing tests how far the two crystals would react in time, or whether this interface could be grown. Other faces, endings or oxygen contents can give very different values."], "substrate": {"formula": "PtTe", "space_group": "R-3m", "lattice_lengths_A": [3.96, 3.96, 20.328], "face": "(0001)", "cells_in_the_ending": 1, "outer_planes_before_relaxing": "Te, Pt at 1.2 Å, Pt at 2.7 Å", "on_the_relaxed_bare_face": "each element's outermost atom lies at a depth of 0.0 Å for Te and 1.2 Å for Pt", "bare_work_function_eV": 4.79}, "film": {"formula": "Al", "space_group": "Fm-3m", "lattice_lengths_A": [3.978, 3.978, 3.978], "face": "(100)", "cells_in_the_ending": 1, "outer_planes_before_relaxing": "Al, Al at 2.0 Å", "note": "The lattice lengths are the unstrained crystal's, and the bare levels the strained film's.", "bare_work_function_eV": 4.43}, "fit": "10 cells of Al(100) on 6 of PtTe(0001), with [010] along [1-210], in 81.5 Å² and 108 atoms; the film is strained by +3.5% and −0.4% in the plane and −1.4% along its normal", "values": {"work_of_separation_J_per_m2": 0.81, "shortest_distance_across_A": 2.76, "contact_potential_eV": -0.36}, "standard_errors": {}, "definitions": {"work_of_separation_J_per_m2": "The energy to part the interface into two relaxed slabs, with the film still strained.", "shortest_distance_across_A": "The shortest distance between an atom of the substrate and one of the film.", "contact_potential_eV": "The film's work function less the substrate's, on the bare faces that join."}, "search": ["the learned potential PET-MAD, with D3's dispersion, relaxed 32 placings, and has a work of separation of 1.03 J/m² for this one", "PtTe ends, before relaxing and in one cell of its face, in Te, Pt at 1.2 Å, Pt at 2.7 Å"], "other_endings": [], "bonding": "shortest distance across 2.76 Å (Al–Te, the film's atom first); contacts within 1.17 times their covalent radii and 0.7 Å of both atoms' shortest: Al–Te 9.8 per nm² at 2.76–2.91 Å", "structure": {"cell_A": [[-7.92, 0.0, 0.0], [1.98, -10.288, 0.0], [0.0, 0.0, 38.4]], "symbols": "Te Pt Pt Te Te Pt Pt Te Te Pt Pt Te Te Pt Pt Te Te Pt Pt Te Te Pt Pt Te Te Pt Pt Te Te Pt Pt Te Te Pt Pt Te Te Pt Pt Te Te Pt Pt Te Te Pt Pt Te Al Al Al Al Al Al Al Al Al Al Al Al Al Al Al Al Al Al Al Al Al Al Al Al Al Al Al Al Al Al Al Al Al Al Al Al Al Al Al Al Al Al Al Al Al Al Al Al Al Al Al Al Al Al Al Al Al Al Al Al", "substrate_atoms": 48, "positions_from_the_learned_potential_A": [[-1.99, -3.43, 7.65], [-3.97, -4.58, 8.89], [-1.98, -5.72, 10.37], [-3.96, -6.86, 11.63], [-3.96, -4.57, 14.36], [-1.99, -5.71, 15.61], [-1.94, -3.43, 17.08], [-3.9, -4.59, 18.38], [-3.97, -0.0, 7.65], [-5.95, -1.15, 8.89], [-3.96, -2.29, 10.37], [-5.94, -3.43, 11.63], [-5.92, -1.15, 14.36], [-3.94, -2.29, 15.62], [-1.98, -10.29, 17.07], [-5.96, -1.14, 18.39], [-5.95, -3.43, 7.65], [-0.01, -4.58, 8.89], [-5.94, -5.72, 10.37], [-0.0, -6.86, 11.63], [-0.0, -4.57, 14.36], [-5.95, -5.71, 15.61], [-5.9, -3.43, 17.08], [0.05, -4.59, 18.38], [-0.01, -0.0, 7.65], [-1.99, -1.15, 8.89], [-0.0, -2.29, 10.37], [-1.98, -3.43, 11.63], [-1.96, -1.15, 14.37], [0.02, -2.29, 15.62], [-5.94, -10.29, 17.07], [-2.0, -1.14, 18.39], [-0.01, -6.86, 7.65], [-1.99, -8.0, 8.89], [-0.0, -9.15, 10.37], [-1.98, -10.29, 11.63], [-1.99, -8.0, 14.36], [0.0, -9.15, 15.61], [-0.03, -6.86, 17.05], [-1.99, -7.99, 18.36], [-3.97, -6.86, 7.65], [-5.95, -8.0, 8.89], [-3.96, -9.15, 10.37], [1.98, -10.29, 11.63], [-5.95, -8.0, 14.36], [-3.96, -9.15, 15.61], [-3.99, -6.86, 17.05], [-5.95, -7.99, 18.36], [-6.91, -4.1, 30.75], [-6.91, -2.04, 28.74], [-6.91, -4.09, 26.75], [-6.92, -2.04, 24.77], [-6.97, -4.11, 22.81], [-6.97, -2.07, 20.88], [-0.97, -6.15, 30.75], [-0.97, -4.1, 28.74], [-0.97, -6.15, 26.75], [-0.98, -4.1, 24.77], [-0.96, -6.15, 22.77], [-1.05, -4.08, 20.9], [-2.95, -4.1, 30.75], [-2.95, -2.04, 28.74], [-2.95, -4.09, 26.75], [-2.96, -2.04, 24.77], [-3.01, -4.11, 22.81], [-3.01, -2.07, 20.88], [-4.93, -6.15, 30.75], [-4.93, -4.1, 28.74], [-4.93, -6.15, 26.75], [-4.94, -4.1, 24.77], [-4.92, -6.15, 22.77], [-5.01, -4.08, 20.9], [1.01, -8.21, 30.75], [1.01, -6.15, 28.74], [1.01, -8.21, 26.75], [1.02, -6.15, 24.76], [1.08, -8.2, 22.81], [1.03, -6.15, 20.81], [-0.97, -10.27, 30.75], [-0.97, -8.21, 28.74], [-0.97, -10.27, 26.75], [-0.95, -8.21, 24.77], [-0.95, -10.28, 22.79], [-0.88, -8.23, 20.89], [-2.95, -8.21, 30.75], [-2.95, -6.15, 28.74], [-2.95, -8.21, 26.75], [-2.94, -6.15, 24.76], [-2.88, -8.2, 22.81], [-2.93, -6.15, 20.81], [-4.93, -10.27, 30.75], [-4.93, -8.21, 28.74], [-4.93, -10.27, 26.75], [-4.91, -8.21, 24.77], [-4.91, -10.28, 22.79], [-4.84, -8.23, 20.89], [-0.97, -2.04, 30.75], [1.01, -10.27, 28.74], [-0.97, -2.04, 26.75], [1.02, -10.27, 24.76], [-1.01, -2.02, 22.81], [1.02, -10.25, 20.85], [-4.93, -2.04, 30.75], [-2.95, -10.27, 28.74], [-4.93, -2.04, 26.75], [-2.94, -10.27, 24.76], [-4.97, -2.02, 22.81], [-2.94, -10.26, 20.85]], "relaxed_positions_A": [[-1.99, -3.43, 7.65], [-3.97, -4.58, 8.89], [-1.98, -5.72, 10.37], [-3.96, -6.86, 11.63], [-3.94, -4.59, 14.37], [-1.97, -5.72, 15.61], [-1.93, -3.44, 17.12], [-3.89, -4.6, 18.4], [-3.97, -0.0, 7.65], [-5.95, -1.15, 8.89], [-3.96, -2.29, 10.37], [-5.94, -3.43, 11.63], [-5.91, -1.17, 14.39], [-3.93, -2.31, 15.63], [-1.97, -10.3, 17.11], [-5.97, -1.14, 18.42], [-5.95, -3.43, 7.65], [-0.01, -4.58, 8.89], [-5.94, -5.72, 10.37], [-0.0, -6.86, 11.63], [0.02, -4.59, 14.37], [-5.93, -5.72, 15.61], [-5.89, -3.44, 17.12], [0.07, -4.6, 18.4], [-0.01, -0.0, 7.65], [-1.99, -1.15, 8.89], [-0.0, -2.29, 10.37], [-1.98, -3.43, 11.63], [-1.95, -1.17, 14.39], [0.03, -2.31, 15.63], [-5.93, -10.3, 17.1], [-2.01, -1.14, 18.42], [-0.01, -6.86, 7.65], [-1.99, -8.0, 8.89], [-0.0, -9.15, 10.37], [-1.98, -10.29, 11.63], [-2.0, -8.01, 14.37], [-0.01, -9.16, 15.62], [-0.0, -6.86, 17.09], [-1.95, -8.0, 18.36], [-3.97, -6.86, 7.65], [-5.95, -8.0, 8.89], [-3.96, -9.15, 10.37], [1.98, -10.29, 11.63], [-5.96, -8.01, 14.37], [-3.97, -9.16, 15.62], [-3.96, -6.86, 17.09], [-5.91, -8.0, 18.36], [-6.92, -4.1, 30.72], [-6.92, -2.04, 28.71], [-6.92, -4.1, 26.72], [-6.93, -2.04, 24.77], [-6.96, -4.11, 22.81], [-6.96, -2.04, 20.91], [-0.98, -6.15, 30.72], [-0.98, -4.1, 28.71], [-0.98, -6.15, 26.72], [-0.98, -4.1, 24.76], [-0.97, -6.15, 22.78], [-1.0, -4.08, 20.92], [-2.96, -4.1, 30.72], [-2.96, -2.04, 28.71], [-2.96, -4.1, 26.72], [-2.97, -2.04, 24.77], [-3.0, -4.11, 22.81], [-3.0, -2.04, 20.91], [-4.94, -6.15, 30.72], [-4.94, -4.1, 28.71], [-4.94, -6.15, 26.72], [-4.94, -4.1, 24.76], [-4.93, -6.15, 22.78], [-4.96, -4.08, 20.92], [1.0, -8.21, 30.72], [1.0, -6.15, 28.71], [1.0, -8.21, 26.72], [1.01, -6.15, 24.75], [1.05, -8.2, 22.82], [1.03, -6.14, 20.86], [-0.98, -10.27, 30.72], [-0.98, -8.21, 28.71], [-0.98, -10.27, 26.72], [-0.97, -8.21, 24.77], [-0.97, -10.27, 22.81], [-0.95, -8.23, 20.92], [-2.96, -8.21, 30.72], [-2.96, -6.15, 28.71], [-2.96, -8.21, 26.72], [-2.95, -6.15, 24.75], [-2.91, -8.2, 22.82], [-2.93, -6.14, 20.86], [-4.94, -10.27, 30.72], [-4.94, -8.21, 28.71], [-4.94, -10.27, 26.72], [-4.93, -8.21, 24.77], [-4.93, -10.27, 22.81], [-4.91, -8.23, 20.92], [-0.98, -2.04, 30.72], [1.0, -10.27, 28.71], [-0.98, -2.04, 26.72], [1.0, -10.26, 24.77], [-1.02, -2.02, 22.82], [0.99, -10.26, 20.88], [-4.94, -2.04, 30.72], [-2.96, -10.27, 28.71], [-4.94, -2.04, 26.72], [-2.96, -10.26, 24.77], [-4.98, -2.02, 22.82], [-2.97, -10.26, 20.88]], "largest_force_eV_per_A": 0.032}, "run_times": ["structure search with the learned potential PET-MAD and D3 (108 atoms): 130 s on 16 vCPUs (AMD EPYC).", "r²SCAN+rVV10 relaxation of a slab in our DFT code, 3 runs (48 to 108 atoms): 39 to 344 s each on 16 vCPUs (Intel Xeon).", "r²SCAN+rVV10 single point of a slab in our DFT code, 3 runs (48 to 108 atoms): 28 to 318 s each on 16 vCPUs (Intel Xeon)."]}